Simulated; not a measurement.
{"formula": "Hf4VFe5", "space_group": "P4/mmm", "property": "relaxed structure and formation energy", "method": {"name": "r²SCAN", "program": "our DFT code", "known_error": "On magnetic metals in our tests, it missed measured formation enthalpies by 0.08 eV per atom and volumes by 2% on average. Its competing phases and elements may have used any of our builds. Put on one zero, their energies agreed within 0.13 meV per atom in nine of ten, but about one magnetic run in fifty ended in another state."}, "notes": ["A learned potential took the relaxation's first steps, and DFT finished it. No distortion of lower symmetry was looked for, except any that an order of spins or orbitals brings, so the crystal may be unstable against one.", "The values with spin–orbit coupling rest on a further run, with no atom moved and the spins started along c. All the others leave it out. In our tests on six compounds, our DFT code and VASP differed by 0.01 eV per atom on average in the coupling's effect on the formation energy.", "The hull is built from a list of measured and predicted phases of these elements, in the same method. Most of those were relaxed by a learned potential and then loosely by DFT, which in a few left the potential's cell as it was.", "In our tests the cohesive energies of 22 transition metals missed by 0.4 eV per atom on average, and a compound carries its elements' errors in proportion.", "The states at the Fermi level are averaged over about 0.1 eV.", "A label such as Hf1 counts that element's sites, in the structure's order.", "The formation energy is relative to hcp Hf, bcc V and ferromagnetic bcc Fe.", "Our list of phases has no other structure of this formula, so none was compared.", "r²SCAN puts the magnetic metals Cr, Fe and Co too low in energy beside many of their compounds, so one that has been made can seem unstable, most of all where that element is among its competing phases. In our tests, the formation energies of CoSb, Co₂P, Zr₂Co, HfCo₂, FeGe, FeSi and Cr₃Si lay about 0.1 to 0.2 eV per atom above measured ones, but those of Pt's alloys with Cr or Fe (CrPt₃, FePt, FePt₃ and Fe₃Pt) lay about as far below.", "r²SCAN can give a metal moments that are too large, or that the real one lacks, and can choose the wrong order."], "values": {"formation_energy_eV_per_atom": -0.09, "energy_above_hull_meV_per_atom": 110, "cohesive_energy_eV_per_atom": 5.43, "band_gap_eV": 0.0, "states_at_fermi_level_per_eV_per_atom": 0.5, "unenhanced_sommerfeld_coefficient_mJ_per_K2_per_mol_of_atoms": 1.17, "density_g_per_cm3": 11.48, "volume_Å3_per_atom": 15.1, "magnetic_order": "ferrimagnetic", "kind_of_order_is_decided_in_this_method": true, "net_moment_μB_per_formula_unit": 2.42, "formation_energy_with_spin_orbit_eV_per_atom": -0.101, "band_gap_with_spin_orbit_eV": 0.0, "states_at_fermi_level_with_spin_orbit_per_eV_per_atom": 0.5, "dimensions_of_bonding": 3, "is_polar": false, "nearest_neighbours_Å": {"V–Fe": 2.59, "Hf–Fe": 2.7}, "neighbours": {"Hf1": "8 Fe (4 at 2.70 and 4 at 2.79 Å), 5 Hf (4 at 3.10 and 1 at 3.15 Å) and 1 V at 3.11 Å", "Hf2": "8 Fe at 2.70 Å and 6 Hf (4 at 3.10, 1 at 3.15 and 1 at 3.16 Å)", "V": "8 Fe at 2.59 Å, 4 V at 3.10 Å and 2 Hf at 3.11 Å", "Fe1": "8 Hf at 2.70 Å and 6 Fe (4 at 3.10 and 2 at 3.16 Å)", "Fe2": "4 V at 2.59 Å, 5 Fe (1 at 2.77 and 4 at 3.10 Å) and 4 Hf at 2.79 Å", "Fe3": "8 Hf at 2.70 Å and 5 Fe (4 at 3.10 and 1 at 3.16 Å)"}, "lowest_mixture_of_other_formulas": [{"formula": "HfFe2", "space_group": "Fd-3m", "share_of_atoms": 0.675, "formation_energy_eV_per_atom": -0.256, "structure_is_from": "the Materials Project"}, {"formula": "Hf3V4Fe2", "space_group": "P-1", "share_of_atoms": 0.225, "formation_energy_eV_per_atom": -0.122, "structure_is_by_analogy": true}, {"formula": "Hf", "share_of_atoms": 0.1}], "energy_above_that_mixture_meV_per_atom": 110}, "structure": {"cell": {"a": 3.103, "c": 15.683}, "sites": [["Hf", "2g", 0, 0, 0.1985], ["Hf", "2g", 0, 0, 0.3994], ["V", "1a", 0, 0, 0], ["Fe", "1d", 0.5, 0.5, 0.5], ["Fe", "2h", 0.5, 0.5, 0.0883], ["Fe", "2h", 0.5, 0.5, 0.2987]], "relaxed_in": "r²SCAN", "before_relaxation": {"source": "a guess, made by putting other elements into a known structure and scaling its cell", "space_group": "P4/mmm", "cell": {"a": 3.078, "c": 15.34}, "sites": [["Hf", "2g", 0, 0, 0.1981], ["Hf", "2g", 0, 0, 0.3992], ["V", "1a", 0, 0, 0], ["Fe", "1d", 0.5, 0.5, 0.5], ["Fe", "2h", 0.5, 0.5, 0.0958], ["Fe", "2h", 0.5, 0.5, 0.2982]]}}, "run_times": {"relaxation_and_ground_state": ["The learned potential PET-OMat, first guess at the structure, which DFT may not use (10 atoms): 10 s on 4 vCPUs (AMD EPYC).", "Our DFT code, r²SCAN single point (10 atoms, 64 k-points, spin-polarised): 75 s on 4 vCPUs (Intel Xeon).", "Our DFT code, r²SCAN single point, 2 runs (spin-polarised, light settings): 64 s (20 atoms, 144 k-points) and 3.8 min (10 atoms, 288 k-points) on 16 vCPUs.", "Our DFT code, r²SCAN relaxation, 6 runs (10 atoms, spin-polarised): from 27 s (288 k-points, 6 steps) to 45 s (576 k-points, 5 steps) on 16 vCPUs (AMD EPYC), summing to 3.2 min.", "Our DFT code, r²SCAN single point, 27 runs (10 atoms): from 13 s (324 k-points, light settings) to 2.2 min (324 k-points, spin-polarised, light settings) on 4 vCPUs, summing to 25 min.", "Our DFT code, r²SCAN single point, 13 runs (20 atoms, spin-polarised, light settings): from 34 s to 2.2 min (both of those: 200 k-points) on 16 vCPUs (AMD EPYC), summing to 14 min.", "Our DFT code, r²SCAN single point, with its SCF unconverged (10 atoms, 288 k-points, spin-polarised, light settings): 6.3 min on 4 vCPUs (Intel Xeon).", "Our DFT code, r²SCAN single point with band energies (10 atoms, 576 k-points, bands at 162 k-points, spin-polarised): 28 s on 16 vCPUs (AMD EPYC).", "Our DFT code, r²SCAN single point with density of states (10 atoms, 162 k-points, 1,296-point k-mesh for the density of states, spin-polarised): 18 s on 16 vCPUs (Intel Xeon).", "Our DFT code, r²SCAN+SOC single point with density of states (10 atoms, 162 k-points, 1,296-point k-mesh for the density of states): 51 s on 16 vCPUs (AMD EPYC).", "Together these used 8.5 vCPU-hours."]}}